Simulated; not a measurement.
{"formula": "Y4Al", "space_group": "I4/m", "property": "electric field gradients and quadrupole couplings", "method": {"name": "r²SCAN", "program": "dft", "known_error": "These runs use the DFT code's usual PAW data, as the ground state did."}, "notes": ["The gradients are for atoms at rest. Vzz is the tensor's principal value of largest size. A coupling is the size of eQVzz/h, for the isotope's tabulated quadrupole moment Q (Stone, IAEA, INDC(NDS)-0833, 2021).", "The gradients are those of the magnetic state, whose order, uneven filling of the orbitals or slight distortion can give a site a gradient or an asymmetry that the structure's symmetry forbids. Where it makes a site's atoms differ, the largest is given. An NQR line leaves out the hyperfine field of that order, which would split it.", "The remaining notes are on the crystal's structure and ground state.", "r²SCAN can give a metal moments that are too large, or that the real one lacks, and can choose the wrong order."], "caution": "Some of these results are doubtful; see the notes after them.", "values": {"sites": {"Y": {"Vzz_1e21_V_per_m2": 0.92, "asymmetry": 0.79}, "Al": {"Vzz_1e21_V_per_m2": 0.44, "asymmetry": 0.0, "Vzz_axis": "along c", "isotope": "27Al", "quadrupole_coupling_size_MHz": 1.56, "highest_NQR_line_MHz": 0.467}}}, "structure": {"cell": {"a": 9.018, "c": 3.68}, "sites": [["Y", "8h", 0.233, 0.4183, 0], ["Al", "2a", 0, 0, 0]], "relaxed_in": "r²SCAN", "starting_structure": "a guess, made by putting other elements into a known structure and scaling its cell"}, "ground_state": {"method": "r²SCAN", "program": "dft", "energy_above_hull_meV_per_atom": 36, "magnetic_order": "antiferromagnetic"}, "notes_on_the_results": {"notes": ["By Löwdin's projections in the DFT code, Al's p orbital along the axis of Vzz holds 0.77 electrons, and the two across it 0.88 each on average. These counts move charge from anions to cations, so they compare only between sites with like neighbours, and to about 0.03 electron. In our tests an imbalance of under 0.2 electron followed the gradient poorly.", "At Y, a coarser mesh of k-points may change the gradient by up to a quarter, or by 0.04 × 10²¹ V/m² where it is small.", "The remaining notes are on the crystal's structure and ground state.", "The crystal's relaxation moved far from the starting structure."]}, "run_times": {"this_property": ["r²SCAN single point with electric field gradients (10 atoms, 1,372 k-points, spin-polarised): 3.3 min on 16 vCPUs (Intel Xeon).", "r²SCAN single point with electric field gradients on a coarser k-mesh as a check (10 atoms, 600 k-points, spin-polarised): 3.0 min on 4 vCPUs (Intel Xeon).", "r²SCAN single point, 2 runs (10 atoms, 324 k-points, spin-polarised): 36 to 49 s each on 16 vCPUs.", "Together these used 88 vCPU-minutes."]}}